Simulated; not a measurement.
{"formula": "TiMn6Sn6", "space_group": "P6/mmm", "property": "electric field gradients and quadrupole couplings", "method": {"name": "r²SCAN", "program": "dft", "known_error": "In our tests on 74 crystals, none a known magnet or with a U, 83 quadrupole couplings lay typically 10% from the measured ones, but small ones can be far off, and in four salts with nearly degenerate d orbitals Fe's Mössbauer splittings were mostly 1.6 to 3 times too large."}, "notes": ["The gradients are for atoms at rest. Vzz is the tensor's principal value of largest size. A coupling is the size of eQVzz/h, for the isotope's tabulated quadrupole moment Q (Stone, IAEA, INDC(NDS)-0833, 2021). A site's number counts its element's sites in the structure's order.", "Spin–orbit coupling is left out, which can move the gradients at and beside Sn. In our tests it moved some heavy elements' by next to nothing, and Bi's in Bi₂Se₃ by over half.", "The gradients are those of the magnetic state, whose order, uneven filling of the orbitals or slight distortion can give a site a gradient or an asymmetry that the structure's symmetry forbids. Where it makes a site's atoms differ, the largest is given. An NQR line leaves out the hyperfine field of that order, which would split it.", "The remaining notes are on the crystal's structure and ground state.", "r²SCAN puts grey tin, the reference for Sn, about 0.1 eV per atom too far below white tin, the metal (against the real difference in Mehl et al., arXiv:2010.07168). So a metal's formation energy can be about 0.1 eV too high for each Sn atom, as our fit to measured intermetallics also finds, with a wide scatter. That changes its energy above the hull only where elemental Sn is a competing phase.", "r²SCAN can give a metal moments that are too large, or that the real one lacks, and can choose the wrong order.", "r²SCAN's large moments on Mn made several metals' volumes over 5% too large in our tests."], "caution": "Some of these results are doubtful; see the notes after them.", "values": {"sites": {"Ti": {"Vzz_1e21_V_per_m2": 0.05, "asymmetry": 0.0, "isotope": "49Ti", "quadrupole_coupling_size_MHz": 0.288, "highest_NQR_line_MHz": 0.062}, "Mn": {"Vzz_1e21_V_per_m2": -3.96, "asymmetry": 0.36, "Vzz_axis": "at right angles to c", "isotope": "55Mn", "quadrupole_coupling_size_MHz": 31.6, "highest_NQR_line_MHz": 9.26}, "Sn1": {"Vzz_1e21_V_per_m2": -13.5, "asymmetry": 0.0}, "Sn2": {"Vzz_1e21_V_per_m2": -18.3, "asymmetry": 0.0}, "Sn3": {"Vzz_1e21_V_per_m2": 5.5, "asymmetry": 0.0}}}, "structure": {"cell": {"a": 5.522, "c": 9.112}, "sites": [["Ti", "1a", 0, 0, 0], ["Mn", "6i", 0.5, 0, 0.2456], ["Sn", "2c", "1/3", "2/3", 0], ["Sn", "2d", "1/3", "2/3", 0.5], ["Sn", "2e", 0, 0, 0.3201]], "relaxed_in": "r²SCAN", "starting_structure": "a guess, made by putting other elements into another crystal's structure, and relaxing or resizing it with learned potentials"}, "ground_state": {"method": "r²SCAN", "program": "dft", "energy_above_hull_meV_per_atom": 44, "magnetic_order": "antiferromagnetic", "kind_of_order_is_decided_in_this_method": false}, "notes_on_the_results": {"notes": ["By Löwdin's projections, Mn's d orbitals hold 5.75 electrons, and dxy + dx²−y² − (dxz + dyz)/2 − dz² is −0.08, with z along the axis of Vzz. These counts move charge from anions to cations, so they compare only between sites with like neighbours, and to about 0.03 electron. A positive imbalance makes Vzz more positive, but uneven p orbitals, which aren't counted, often outweigh it.", "At Ti, Sn1, Sn2 and Sn3, a coarser mesh of k-points may change the gradient by up to a quarter, or by 0.04 × 10²¹ V/m² where it is small.", "The remaining notes are on the crystal's structure and ground state.", "The magnetic order is undecided, since the lowest states are too close to rank with confidence."]}, "run_times": {"this_property": ["r²SCAN single point with electric field gradients, 2 runs (26 atoms, spin-polarised): 65 s (300 k-points) and 74 s (192 k-points) on 16 vCPUs.", "r²SCAN single point (26 atoms, 243 k-points, spin-polarised): 90 s on 16 vCPUs (AMD EPYC).", "Together these used 61 vCPU-minutes."]}}